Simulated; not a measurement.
{"formula": "MnPd3Zn12", "space_group": "P4/mmm", "property": "magnetic ground state among collinear orders", "method": {"name": "r²SCAN", "program": "dft", "known_error": "On metals of V to Ni other than oxides and halides in our tests, it told rightly whether a magnet has a net moment or is an antiferromagnet in 82 of 96, made strong magnets' net moments 14% too large on average, and gave moments to 13 of 22 that have no magnetic order. Its competing phases and elements may have used any of our builds. Put on one zero, their energies agreed within 0.13 meV per atom in nine of ten, but about one magnetic run in fifty ended in another state."}, "notes": ["The moments are spins alone, and a site's is that within a sphere whose radius is about 0.4 of its atom's shortest bond.", "A label such as Pd2 counts that element's sites, in the structure's order.", "Moments that are too large can reverse the polarisation's sign, as they do in iron.", "In our tests r²SCAN made most magnetic metals' net moments too large, a few by over half. A weak moment can be several times too large, and even a large one may not be real."], "caution": "Some of these results are doubtful; see the notes after them.", "values": {"magnetic_order": "ferromagnetic", "kind_of_order_is_decided_in_this_method": true, "net_moment_μB_per_formula_unit": 3.42, "magnetisation_T": 0.18, "site_moments_μB": {"Mn": 3.59, "Pd2": 0.03, "Zn1": -0.07, "Zn4": -0.03}, "spin_polarisation_at_fermi_level_percent": -11, "list_of_orders": [{"order": "parallel spins", "energy_meV_per_magnetic_atom": 0}, {"order": "spins opposed in none of the Mn–Mn pairs at 3.81 Å and half at 15.31 Å", "energy_meV_per_magnetic_atom": 17.5}, {"order": "spins opposed in half of the Mn–Mn pairs at 3.81 Å and none at 15.31 Å", "energy_meV_per_magnetic_atom": 29}, {"order": "spins opposed in half of the Mn–Mn pairs at 3.81 Å and all at 15.31 Å", "energy_meV_per_magnetic_atom": 35}, {"order": "spins opposed in all of the Mn–Mn pairs at 3.81 Å and all at 15.31 Å", "energy_meV_per_magnetic_atom": 41}]}, "structure": {"cell": {"a": 3.819, "c": 15.213}, "sites": [["Mn", "1a", 0, 0, 0], ["Pd", "1b", 0, 0, 0.5], ["Pd", "2g", 0, 0, 0.2473], ["Zn", "1c", 0.5, 0.5, 0], ["Zn", "1d", 0.5, 0.5, 0.5], ["Zn", "2h", 0.5, 0.5, 0.2521], ["Zn", "4i", 0, 0.5, 0.1241], ["Zn", "4i", 0, 0.5, 0.3748]], "relaxed_in": "r²SCAN", "starting_structure": "a calculated one from the Alexandria database"}, "ground_state": {"method": "r²SCAN", "program": "dft", "energy_above_hull_meV_per_atom": 20}, "notes_on_the_results": {"notes": ["By their coarse meshes of k-points, the list's energies can be several meV off.", "The polarisation is averaged over about 0.1 eV, and is negative since it favours the minority spin.", "This is the lowest state found from seven collinear starts. The list's distances and energies, per Mn, are from rougher runs with fewer k-points, on the structure relaxed from parallel spins. With the two compared states relaxed and with the full k-points, the best other state lies 6.3 meV per Mn higher. The best other state turns over less often than the simplest orders do, as with two layers up and two down, or unevenly, as with one spin in four. Against parallel spins, the lowest of the simplest lies at +23 meV per Mn with the full k-points. The list leaves out further states, from +37 up."]}}